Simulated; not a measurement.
{"formula": "Ag2InAlO4", "space_group": "P-3m1", "property": "point defect", "of": {"defect": "Mg on In's site"}, "method": {"name": "r²SCAN supercell at one k-point, searched from several starting structures in PBEsol, relaxed in VASP, given its energies by single points in our DFT code, corrected for its size, and set against HSE06's band edges", "program": "VASP 6.6.1 for the supercells' structures, with our DFT code for their energies, our DFT code for the band edges and the permittivity, and pydefect 0.10.1 for the correction", "known_error": "Twenty-four acceptors' levels were 0.26 eV from measured ones on average, and mostly too deep; formation energies were 0.5 eV off for Schottky and Frenkel pairs, nearly all in halides, and a like calculation of neutral oxygen vacancies was 0.8 eV off. All those tests but the oxygen vacancies' had VASP's energies for the supercells, and not our DFT code's. The cells weren't relaxed again in our DFT code, which would usually change the energies only slightly."}, "notes": ["Charges from +1 to −1 were calculated, in a supercell of 96 atoms whose images lie 10.6 Å apart. There, at one mean-value k-point, away from Γ, VASP relaxed eight defect structures with PBEsol, and then, with r²SCAN, the best at each charge that the defect held. A relaxation stops, often at its first step in the second functional, once it is predicted to gain under 4 meV more in the first or 8 meV in the second, and that gain is counted. One that runs out of steps may have up to 50 meV left. The size correction (after Kumagai and Oba) uses a static permittivity of 7.8 to 10.8 by axis.", "The remaining notes are on the crystal's structure and ground state.", "r²SCAN puts Cu's and Ag's filled d levels too high, so such a compound's gap is typically 0.8 to 1.5 eV too narrow, and can close."], "caution": "Some of these results are doubtful; see the notes after them.", "values": {"host_band_gap_eV": 2.04, "stable_charges": [0, -1], "transition_levels": [{"charges": "0/-1", "above_valence_band_eV": 0.17, "below_conduction_band_eV": 1.87, "kind": "probably a shallow acceptor"}], "formation_energy_with_fermi_level_at_valence_band_top_eV": {"0": 0.82, "-1": 0.99}, "formation_energy_with_fermi_level_in_mid_gap_eV": -0.03, "growth_for_these_energies": {"chemical_potentials_from_elements_at_0_K_eV": {"Mg": -5.32, "In": -3.59}, "in_equilibrium_with": ["the phases into which the crystal would decompose, in its place", "elemental Ag", "solid AgAlO₂ from the Materials Project", "solid AgInO₂ from the Materials Project", "solid In₂O₃ from the Materials Project", "solid MgAl₂O₄ from the Materials Project"]}, "unpaired_electrons": {"0": 1, "-1": 0}}, "structure": {"cell": {"a": 3.071, "c": 12.557}, "sites": [["Ag", "2d", "1/3", "2/3", 0.2604], ["In", "1a", 0, 0, 0], ["Al", "1b", 0, 0, 0.5], ["O", "2d", "1/3", "2/3", 0.094], ["O", "2d", "1/3", "2/3", 0.4279]], "relaxed_in": "r²SCAN", "starting_structure": "a calculated one from the Open Quantum Materials Database"}, "ground_state": {"method": "r²SCAN", "program": "our DFT code", "energy_above_hull_meV_per_atom": 96, "magnetic_order": "none"}, "notes_on_the_results": {"notes": ["Aligned by the mean electrostatic potential, HSE06's valence-band top lies 0.69 eV below r²SCAN's, and its conduction-band bottom 0.20 eV above r²SCAN's, whose gap is 1.15 eV with the supercell's settings. Unless it is said below, a deep level stays put while those edges move, so its depth changes by that edge's shift.", "The formation energies and levels are from single points in our DFT code with r²SCAN, at the same k-point, on the structures that VASP relaxed: the perfect cell's and the defect's at charges of +1, 0 and −1. The elements' energies are our DFT code's too, as the chemical potentials are. The structures, the spins, the orbitals that decide which states count and the relaxation that follows a capture are VASP's. So are r²SCAN's own gap and band edges above.", "At a charge of 0 the hole has a wide orbital made of the band's own states, so that hole's energy is counted from the valence-band top, and moves with it from r²SCAN to HSE06.", "At a charge of −1, it has 6 O at 2.05 Å, where In had 6 O at 2.13 Å. At a charge of 0, with one unpaired electron, it has 6 O at 2.05 Å, where In had 6 O at 2.13 Å.", "By these energies the crystal can't form from O₂ at 1000 K and 1 bar (−1.10 eV for O), so, of the growths that its competing phases allow, the one that needs the least of that gas is taken, whether or not it is the best. These energies put the crystal 96 meV per atom above its competing phases of other formulas, so it is taken as level with them, which narrows the chemical potentials' range or fixes them.", "The following capture's numbers are only for information, and aren't settled, since a carrier has a wide orbital, which so small a cell confines. At a charge of 0 the defect can capture an electron from the conduction-band bottom, which frees 1.87 eV. The atoms then move, by 0.3 amu^½ Å in mass-weighted distance, and give 0.13 eV to phonons, so the emission peaks at 1.74 eV. Of that relaxation, 0.12 eV is the correction for the cell's size, mostly for the ions' polarisation beyond it. The motion and its forces are only those within the cell. They relax too little within the cell for the phonons' energy to be told from noise, but by a classical estimate the band is 0.19 eV wide at half its height at 300 K. As it came, that energy is 54 meV, for a Huang–Rhys factor of 2.4, which is only for information. The two states' parabolas cross 5.8 eV up, which is the classical barrier to capture without light. Any error in HSE06's gap passes into these energies.", "With the Fermi level at the valence-band top, the formation energy is 0.88 eV at a charge of +1. By these runs that charge is never stable, and in a larger cell the defect may not keep it.", "With the Fermi level less than 1.06 eV below the conduction-band bottom its energy is below zero, so it would form until it had pushed the Fermi level back. No growth is in equilibrium with so unstable a crystal. Its own atoms' chemical potentials are on average 0.10 eV higher than those that are used, and one element's may be many times that, which would shift the formation energies, but not the levels.", "The level (0/−1) is probably shallow, since nearly all of its depth is the correction for the cell's size. Only the nearest neighbours are listed, so longer bonds may be left out."]}, "run_times": {"this_property": ["Our DFT code, r²SCAN single point (8 atoms, 144 k-points): 8 s on 4 vCPUs (Intel Xeon).", "Our DFT code, HSE06 single point with band energies (8 atoms, 225 k-points, bands at 2 k-points): 27 s on 16 vCPUs (AMD EPYC).", "Our DFT code, r²SCAN single point with band energies (8 atoms, 225 k-points, bands at 4 k-points): 9 s on 4 vCPUs (Intel Xeon).", "Our DFT code, r²SCAN DFPT Γ-point phonons, permittivity and Born charges with their ground state (8 atoms, 225 k-points, further k-points of its own for the field's response): 31 s on 16 vCPUs (AMD EPYC).", "pydefect, finite-size charge corrections, 11 runs: 2 to 4 s each on 4 vCPUs (AMD EPYC), summing to 35 s.", "Our DFT code, r²SCAN single point, 4 runs (96 atoms, 1 k-point): from 47 s to 3.4 min (spin-polarised) on 4 vCPUs (Intel Xeon), summing to 7.0 min.", "Its runs, timed or not, include those on the perfect crystal, and any on an element, but not those behind its hull of competing phases."]}}